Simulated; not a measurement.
{"formula": "Sr2MnHfS5", "space_group": "Cmc2_1", "property": "spontaneous polarisation and its reversal", "method": {"name": "r²SCAN, by the Berry phase along a path from a relaxed non-polar structure, at 0 K", "program": "The DFT code, with our own scripts for that structure, the path, the branch and the barrier", "known_error": "In our tests on 22 ferroelectric phases, the polarisation at 0 K was typically 28% from the one measured at finite temperature and usually too high, by half or more in all five with barriers under 5 meV per atom. At worst it was 6.6 times the measured one in SrBi₂Ta₂O₉ and 3.5 times in Sn₂P₂S₆, or 1.9 and 2.3 times other published values, which we took up only after seeing those misses. No measurement tests the barrier or the field."}, "notes": ["The polarisation is the change from the reference, a non-polar structure halfway to the reversed crystal, on the one branch that the Berry phase follows over 10 points of a path from there to the crystal, which are interpolated and not relaxed. It is the charge that this route carries, and one that moves other atoms, or turns whole molecules, can give another size or the opposite sign.", "The reference was relaxed with its symmetry held, and is given with its own axes, origin and order of sites.", "The reference is the top of the path. Another route could be easier.", "Of six far references that were found, DFT was given only the two that a learned potential, PET-OMat, chose after relaxing each itself. No value here is the potential's.", "References were sought only in the cell of the crystal's magnetic order. An antipolar order that needs a larger cell wasn't tried, and could lie far lower, even below the crystal.", "The values leave out spin–orbit coupling.", "The remaining notes are on the crystal's structure and ground state.", "r²SCAN can choose the wrong magnetic order, or give one to a crystal that really has none."], "caution": "Some of these results are doubtful; see the notes after them.", "structure": {"cell": {"a": 3.903, "b": 17.074, "c": 12.56}, "sites": [["Sr", "4a", 0, 0.1006, 0], ["Sr", "4a", 0, 0.1276, 0.3618], ["Mn", "4a", 0, 0.4412, 0.2281], ["Hf", "4a", 0, 0.2136, 0.6496], ["S", "4a", 0, 0.0641, 0.6208], ["S", "4a", 0, 0.2787, 0.0122], ["S", "4a", 0, 0.302, 0.286], ["S", "4a", 0, 0.3579, 0.6728], ["S", "4a", 0, 0.5009, 0.3945]], "relaxed_in": "r²SCAN", "starting_structure": "a calculated one from the Alexandria database"}, "values": {"spontaneous_polarisation_μC_per_cm2": 30.9, "switching_barrier_upper_bound_meV_per_atom": 42.0, "polar_well_depth_upper_bound_meV_per_atom": 42.0, "ideal_switching_field_upper_bound_MV_per_cm": 46.5, "its_components_along_the_axes_μC_per_cm2": {"c": 30.9}, "quanta_between_branches_μC_per_cm2": {"c": 48.1}, "shifts_along_the_polarisation_Å": {"Sr1": 0.86, "Sr2": -0.02, "Mn": 1.02, "Hf": 0.03, "S1": -0.33, "S2": 0.1, "S3": -0.05, "S4": 0.32, "S5": -0.04}, "reference_band_gap_eV": 0.52, "reference_energy_above_the_crystal_meV_per_atom": 42.0, "reference_structure": {"space_group": "Cmcm", "cell": {"a": 3.931, "b": 17.787, "c": 11.567}, "sites": [["Sr", "8f", 0, 0.3815, 0.0339], ["Mn", "4c", 0, 0.0078, 0.25], ["Hf", "4c", 0, 0.725, 0.25], ["S", "4a", 0, 0, 0], ["S", "4c", 0, 0.5811, 0.25], ["S", "4c", 0, 0.8679, 0.25], ["S", "8f", 0, 0.2171, 0.1071]]}}, "ground_state": {"method": "r²SCAN", "program": "dft", "energy_above_hull_meV_per_atom": 24, "magnetic_order": "antiferromagnetic"}, "notes_on_the_results": {"notes": ["The shifts of the crystal's sites run from the reference to the crystal, and are measured from the mean of the S atoms. The largest shift in any direction is 1.34 Å, of Mn.", "The ideal field comes from the path's steepest slope of the energy against the polarisation, with the whole crystal turning over at once. That is 5.0 times the path's mean slope, against 1.5 in a simple double well. Much of it may therefore arise because the points between the ends aren't relaxed. Real crystals switch at far lower fields, by moving the walls between domains, if they don't break down first.", "The path has a gap at every point that was calculated.", "The search went on to far references, which take a large shear, or a shift of over 1.2 Å for some atom or 0.56 Å as a root mean square. Their paths' values are printed only for comparison, since a real crystal may well not switch by so long a route.", "A far one, in space group C2/c, lies 146 meV per atom above the crystal. Its unrelaxed path's barrier is 208 meV per atom, and it carries 30.9 μC/cm².", "A far one, in space group Pmmm, lies 99.9 meV per atom above the crystal. Its unrelaxed path's barrier is 234 meV per atom, and it carries 30.9 μC/cm².", "The remaining notes are on the crystal's structure and ground state.", "Without a U, the gap in r²SCAN of a compound with moments on an open d shell can be several times too narrow."]}, "run_times": {"this_property": ["r²SCAN relaxation, 7 runs (36 atoms, spin-polarised): from 40 s (36 k-points, 2 steps) to 83 s (12 k-points, 11 steps) on 16 vCPUs (AMD EPYC), summing to 6.7 min.", "r²SCAN single point, 3 runs (spin-polarised): from 17 s (18 atoms, 96 k-points) to 71 s (36 atoms, 60 k-points) on 16 vCPUs (AMD EPYC), summing to 2.4 min.", "r²SCAN single point with band energies, 7 runs (spin-polarised): from 23 s (18 atoms, 96 k-points, bands at 15 k-points) to 4.1 min (36 atoms, 60 k-points, bands at 113 k-points) on 16 vCPUs (AMD EPYC), summing to 13 min.", "r²SCAN single point with Berry-phase polarisation, 33 runs (36 atoms, spin-polarised): from 32 s to 73 s (both of those: 24 k-points) on 16 vCPUs (AMD EPYC), summing to 30 min.", "The learned potential PET-OMat, screening of polarisation-switching paths (36 atoms, 6 paths): 48 s on 4 vCPUs (AMD EPYC).", "Together these used 14 vCPU-hours."]}}